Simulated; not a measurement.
{"formula": "LuN", "space_group": "Fm-3m", "property": "dielectric response", "method": {"name": "r²SCAN perturbation theory, at 0 K", "program": "dft", "known_error": "In our tests against measurements, in r²SCAN, electronic permittivities of main-group and closed-shell compounds were typically 4% too high (65 crystals), and static ones over 40 were from 6 to 130% too high, the largest worst (8, mostly measured at room temperature)."}, "notes": ["In our runs in r²SCAN the transverse optical mode of such rare-earth nitrides was soft, and imaginary in LaN, NdN and SmN, whose measured structures are cubic. Other calculations also find cubic LaN unstable at 0 K, but stable at 500 K (Chen et al., arXiv:2104.12879). So the real mode may be much stiffer at room temperature, and any value that rests on it is doubtful.", "The indices and the reflectance, at normal incidence, hold well below the gap and above the vibrations, and the polarisability is by Clausius and Mossotti's relation.", "The listed frequencies are harmonic, at Γ and transverse, with each degenerate set given once. Stability away from Γ wasn't calculated."], "caution": "Some of these results are doubtful; see the notes after them.", "structure": {"cell": {"a": 4.737}, "sites": [["Lu", "4a", 0, 0, 0], ["N", "4b", 0.5, 0.5, 0.5]], "relaxed_in": "r²SCAN", "starting_structure": "a measured one from the Crystallography Open Database"}, "values": {"static_permittivity": 70.2, "electronic_permittivity": 10.8, "ionic_permittivity": 59.4, "refractive_index": 3.29, "principal_refractive_indices": [3.286, 3.286, 3.286], "birefringence": 0.0, "reflectance_below_the_gap": 0.284, "electronic_polarisability_Å3_per_formula_unit": 4.86, "static_permittivity_tensor": [[70.2, 0, 0], [0, 70.2, 0], [0, 0, 70.2]], "electronic_permittivity_tensor": [[10.8, 0, 0], [0, 10.8, 0], [0, 0, 10.8]], "born_charges_e": [{"site": "Lu", "mean": 4.36}, {"site": "N", "mean": -4.36}], "infrared_active_frequencies_cm-1": [214], "permittivity_that_each_adds": [59.4], "other_optical_frequencies_cm-1": [], "highest_polar_longitudinal_frequency_cm-1": 545}, "measured": ["The measured highest infrared-active phonon that isn't an LO mode is 273 cm⁻¹, by infrared spectroscopy (quoted by Markwitz et al., arXiv:2608.29994, 2026).", "A measured frequency includes anharmonicity, which a harmonic one leaves out, and a mode that the measurement doesn't see can lie higher.", "Measured on LuN (Fm-3m): highest zone-centre phonon 273 cm⁻¹ (film, far-infrared FTIR)."], "ground_state": {"method": "r²SCAN", "program": "dft", "energy_above_hull_meV_per_atom": 0, "magnetic_order": "none"}, "notes_on_the_results": {"notes": ["The k-mesh may be coarse for the vibrations. It wasn't refined further, since a small error in their forces would change the static permittivity by under 4%.", "The least direct gap is only 0.89 eV in r²SCAN, whose gaps are usually too narrow, so the electronic permittivity and the figures that grow with it may be too large. In our tests r²SCAN's ε∞ was 7% above measurement in GaAs, but 29% in Cu₂O, whose band edge has d states.", "The ions' part of the static permittivity comes from the vibration at 214 cm⁻¹, whose kinetic energy is 93% N.", "With so narrow a gap the electronic permittivity can be far off.", "The structure's symmetry forbids piezoelectricity.", "The remaining notes are on the crystal's structure and ground state.", "In r²SCAN, a gap as narrow as this crystal's is often half the real one, or less."]}, "run_times": {"this_property": ["r²SCAN DFPT Γ-point phonons, permittivity and Born charges with their ground state (2 atoms, 9×9×9 k-mesh, 14×14×14 k-mesh for the density and further k-points of its own for the field's response): 16 s on 4 vCPUs (AMD EPYC)."]}}